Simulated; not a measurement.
{"formula": "BaSrPd4", "space_group": "F-43m", "property": "orbital make-up of the electronic states", "method": {"name": "r²SCAN, with Löwdin's projections of the states", "program": "our DFT code", "known_error": "In our tests on 61 crystals, our DFT code and VASP agreed within 0.05 eV on a centre and 1 point on a share nine times in ten, but another choice of orbitals often changes a share by 10 to 60% of itself, and typically moves a centre by 0.1 eV, or by 0.3 for an early metal's d and 0.7 for a metal's p."}, "notes": ["Our DFT code projects the states on free atoms' orbitals, made orthogonal by Löwdin's method, and our own script averages over energy, so counts and shares are approximate.", "A shell's centre is the mean energy of the middle 80% of its filled states, over all its element's atoms, and its marks are the means around their 10% and 90% points. Its count includes its share of the bonds, so a formally empty shell has one too.", "Energies are from the Fermi level, and states are counted down to −12 eV, or −17 for Ba 5p. A shell may have gaps between its marks, so its centre is a mean and needn't be a level. Weight in a distant band can pull a mark far out, and the centre too.", "Densities of states are of both spins, and are converged to about 5%, except beside narrow peaks and in dips. Those at the Fermi level are averaged over about 0.1 eV, so beside a steep edge they take in its tail.", "The empty d shells of Ba and Sr are projected on for the shares, and not for the counts.", "The d shells of Ba and Sr are wide enough to take in part of the neighbours' states, so their weight at the Fermi level can be too high.", "These states are calculated without spin–orbit coupling, which would split Ba 5p."], "caution": "Some of these results are doubtful; see the notes after them.", "structure": {"cell": {"a": 7.939}, "sites": [["Ba", "4a", 0, 0, 0], ["Sr", "4c", 0.25, 0.25, 0.25], ["Pd", "16e", 0.6247, 0.6247, 0.6247]], "relaxed_in": "r²SCAN", "starting_structure": "a calculated one from the Alexandria database"}, "values": {"filled_shells": {"Ba 5p": {"electrons_per_atom": 5.9, "centre_eV": -13.91, "lower_mark_eV": -14.0, "upper_mark_eV": -13.0}, "Pd 4d": {"electrons_per_atom": 9.5, "centre_eV": -2.8, "lower_mark_eV": -4.1, "upper_mark_eV": -1.5}}, "states_at_the_fermi_level_per_eV_per_atom": 0.26, "mean_states_per_eV_per_atom_in_ranges_from_the_fermi_level": {"−1.5 to 0 eV": 0.49, "−0.3 to 0 eV": 0.098, "0 to 0.3 eV": 0.65, "0 to 1.5 eV": 0.46}, "shares_at_the_fermi_level_percent": {"Pd 4d": 29, "Ba 5d": 17, "Sr 4d": 10, "the rest": 43}, "states_at_the_fermi_level_per_eV_per_atom_of_its_element": {"Ba 5d": 0.27, "Sr 4d": 0.16, "Pd 4d": 0.12}}, "ground_state": {"method": "r²SCAN", "program": "our DFT code", "energy_above_hull_meV_per_atom": 15, "magnetic_order": "none"}, "notes_on_the_results": {"notes": ["Within 1.5 eV of the Fermi level the density of states, per eV and atom and averaged over about 0.1 eV, is highest (1.48) at the lower end of that range. Within 1.5 eV of the Fermi level it is lowest (0.067) at −0.20 eV.", "The rest of the states lies in shells that aren't named, such as most elements' outer s, or in no orbital, as between the atoms. At the Fermi level it is so large that the named shells are a poor description. Most metals' empty p shells aren't projected on, so their neighbours' counts and shares take in part of that weight."]}, "run_times": {"this_property": ["Our DFT code, r²SCAN single point with density of states, 2 runs (6 atoms, 8×8×8 k-mesh, 14×14×14 k-mesh for the density of states): 35 to 38 s each on 4 vCPUs (AMD EPYC).", "Of these, the runs added for the analysis of the shells (methods run: r²SCAN) used 2.5 vCPU-minutes.", "Of these, the runs added for the analysis of the Fermi level (methods run: r²SCAN) used 2.3 vCPU-minutes.", "A calculation may also rest on runs that weren't added for it."]}}